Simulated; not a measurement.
{"formula": "Nb6RuZn", "space_group": "Pm-3", "property": "Bader charges", "method": {"name": "r²SCAN, with Bader's analysis of the density", "program": "our DFT code", "known_error": "In our tests on over 100 crystals, our DFT code's and VASP's mean charges of an element differed by 0.01 e in the median, and by about 0.3 e at most, in perchlorates, where our DFT code's match a calculation with all the electrons."}, "notes": ["A Bader charge is not an oxidation state: in a salt it's usually smaller, and in an alloy it also counts how the atoms share the space.", "Our own script averages the atoms' charges, and gives any maximum of the density on a bond between two like atoms of a non-metal or metalloid to those atoms.", "Electrons between the atoms, as in an electride, count as an atom's unless the density has a maximum there."], "structure": {"cell": {"a": 5.141}, "sites": [["Nb", "6f", 0.2455, 0, 0.5], ["Ru", "1a", 0, 0, 0], ["Zn", "1b", 0.5, 0.5, 0.5]], "relaxed_in": "r²SCAN", "starting_structure": "a calculated one, made by putting other elements into a structure from the Materials Project or the Crystallography Open Database and relaxing it with the learned potential PET-OMat"}, "values": {"mean_charges_e": {"Nb": 0.43, "Ru": -1.72, "Zn": -0.85}, "mean_basin_volumes_Å3": {"Nb": 16.4, "Ru": 21.2, "Zn": 16.5}}, "ground_state": {"method": "r²SCAN", "program": "our DFT code", "energy_above_hull_meV_per_atom": 12, "magnetic_order": "none"}, "run_times": {"this_property": ["Our DFT code, r²SCAN single point with Bader charges (8 atoms, 686 k-points): 21 s on 4 vCPUs (Intel Xeon)."]}}